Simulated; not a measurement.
{"formula": "Ti10CoSb5", "space_group": "I422", "property": "altermagnetism and spin splitting", "method": {"name": "r²SCAN", "program": "dft", "known_error": "Its classing of a given order agreed with a second analysis for all 137 antiferromagnets in our tests, so it is as sure as the calculated order and structure."}, "notes": ["The values leave out spin–orbit coupling.", "The remaining notes are on the crystal's structure and ground state.", "r²SCAN puts the magnetic metals Cr, Fe and Co too low in energy beside many of their compounds, so one that has been made can seem unstable, most of all where that element is among its competing phases.", "r²SCAN can give a metal moments that are too large, or that the real one lacks, and can choose the wrong order."], "caution": "The crystal's structure or ground state is in some doubt; see the notes after the results.", "values": {"is_altermagnet": false, "largest_spin_moment_within_a_sphere_μB": 1.52}, "structure": {"cell": {"a": 10.45, "c": 5.228}, "sites": [["Ti", "4c", 0, 0.5, 0], ["Ti", "16k", 0.0748, 0.2177, 0.2384], ["Co", "2a", 0, 0, 0], ["Sb", "2b", 0, 0, 0.5], ["Sb", "8j", 0.1636, 0.6636, 0.25]], "relaxed_in": "r²SCAN", "starting_structure": "a calculated one, made by putting other elements into a structure from the Materials Project or the Crystallography Open Database and relaxing it with the learned potential PET-OMat"}, "ground_state": {"method": "r²SCAN", "program": "dft", "energy_above_hull_meV_per_atom": 5, "magnetic_order": "antiferromagnetic", "kind_of_order_is_decided_in_this_method": false}, "notes_on_the_results": {"notes": ["In the calculated order, spins are opposed in all of the Co–Co pairs at 5.23 Å. The real crystal's pattern can be another.", "It isn't an altermagnet, since a translation takes one spin's atoms to the other's, which makes the two spins' bands the same at every k-point. None of the orders that were searched is one.", "The remaining notes are on the crystal's structure and ground state.", "The magnetic order is undecided, since the lowest states are too close to rank with confidence.", "A non-collinear magnetic order, of which none was calculated, is likely to be lower.", "In its magnetic order, a distortion shifts atoms by up to 0.01 Å, which is averaged out in the structure that is given."]}}